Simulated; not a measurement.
{"title": "HCl breaking the Si–Si dimer bond of (*Si)₂(*SiCl)SiCl, on Si(100)-(2×1), with one Cl on each dimer atom (strained by +2%)", "sort": "cleavage of a dimer bond", "process": "chemical etching, by neutral molecules or atoms in a vacuum, with no ions, light or solvent", "equation": "(*Si)₂(*SiCl)SiCl + HCl(g) → (*Si)₂SiCl₂ + *SiHCl", "notation": "A star marks an atom that is bound to the rest of the solid, a dot a dangling bond, and (g) one molecule or atom in the gas.", "surface": "Si(100)-(2×1), with one Cl on each dimer atom. The slab was stretched by 2% along both directions of its plane, and its held atoms kept their heights.", "molecules": ["HCl, hydrogen chloride"], "series": [{"series": "A molecule breaks one of a surface atom's bonds (the proton's relay: none; the surface: Si(100)-(2×1), with one Cl on each dimer atom; the site: 1; the bond: to *SiCl (a dimer bond); the atom's end groups: Cl; the atom's bonds to the solid: 3; the strain, in %: 2)", "what_changes": "the etchant", "here": "HCl"}, {"series": "A molecule breaks one of a surface atom's bonds (the etchant: HCl; the proton's relay: none; the surface: Si(100)-(2×1), with one Cl on each dimer atom; the site: 1; the atom's end groups: Cl; the atom's bonds to the solid: 3; the strain, in %: 2; the kind of bond: one to the solid)", "what_changes": "the bond", "here": "to *SiCl (a dimer bond)"}, {"series": "A molecule breaks one of a surface atom's bonds (the etchant: HCl; the proton's relay: none; the surface: Si(100)-(2×1), with one Cl on each dimer atom; the site: 1; the bond: to *SiCl (a dimer bond); the atom's end groups: Cl; the atom's bonds to the solid: 3)", "what_changes": "the strain, in %", "here": "2"}, {"series": "A molecule breaks one of a surface atom's bonds (the etchant: HX; the proton's relay: none; the surface: Si(100)-(2×1), with one X on each dimer atom; the site: 1; the bond: to *SiX (a dimer bond); the atom's end groups: X; the atom's bonds to the solid: 3; the strain, in %: 2)", "what_changes": "the halogen X", "here": "Cl"}], "method": {"slab": "The slab was cut from the bulk crystal, with 7 atomic layers and an H-capped back. The lowest 2 layers and their H are held. For this record DFT relaxed all but the 32 held atoms of the slab's 80 (Si₅₆H₁₆Cl₈), in a periodic cell of 11.09 by 11.09 Å at 90° (1.23 nm²) that is 27.5 Å high. The cell's sides and the held atoms' places were set beforehand, with our DFT code, another plane-wave PAW code.", "dft": "Plane-wave PAW DFT in VASP 6.6.1, with a cutoff of 500 eV, a 2×2 mesh of k-points shifted from Γ by 0.5 and 0.5 of a step, Gaussian smearing of 0.01 eV and a dipole correction. Each gas is one molecule in a box, at the same cutoff. The PAW datasets are VASP's Cl_h, H_GW and Si, whose projectors are applied in real space on slabs. Structures were converged on r²SCAN+rVV10's own forces, to 0.03 eV/Å unless a doubt says otherwise, by our optimiser, in which a learned potential only chooses the next point. A few later relaxations took BFGS steps instead. Each energy is then a single point from a fresh start, with its total moment held at a whole number. Where a closed shell on a slab had orbitals that polarise easily, or a narrow gap, a start with opposed moments was tried too, and a triplet if that won, if the gap was narrow or, in r²SCAN+rVV10, if one atom had filled and empty levels close together. A molecule with a small gap was tried at other total moments. Other methods began from r²SCAN+rVV10's moments, and on a slab kept an open shell's total. The lowest state is given, and that search can miss a lower one. The values in HSE06-D3(BJ), rev-vdW-DF2 and RPBE are such single points on r²SCAN+rVV10's structures, and not those methods' own minima or saddles. RPBE has no dispersion term, so can put a state that dispersion binds, as it does a large adsorbed molecule, far too high. Short launches in RPBE start each run, seed its spins, and print the charges of r²SCAN+rVV10's orbitals, which they then hold still. Their energies and forces, of which VASP can warn, aren't used. HSE06's exact exchange is on VASP's coarser grid (PRECFOCK = Fast), which by an estimate puts about 1% of such cases off by 0.02 to 0.05 eV, or over 10% of a small value.", "search": "Paths were searched with the potential PET-MAD (PET-MAD-S 1.6, learned from r²SCAN without spin), with D3(BJ) added. From 1 choice of reacting atoms it relaxed 100 poses with the bonds half made, tried to climb from 6 of them to saddles, and drove the bonds from 10 other starts, and found 6 paths, repeats included. 4 of the lowest paths were then tried in DFT. The record gives one that runs downhill from the gas if there is one, and otherwise the lowest, preferring those without side reactions. Each saddle has a negative curvature in DFT, and was followed down on both sides. A lower path, or another reaction altogether, may exist. Any barrier between the gas and the path's start wasn't searched for in DFT. Beside those counts, a second search from 23 new starts, with another learned potential, offered DFT two further paths. The lowest product was also sought by a second search, from new starts.", "clusters": "A value “on a cluster” is the slab's in HSE06-D3(BJ), plus the named method's less HSE06-D3(BJ)'s on H13Cl3Si9, which is cut from each structure around the reacting atoms, with H on its 12 cut bonds. A gas is its own cluster. Those runs are PySCF's, all-electron and scalar-relativistic (X2C), with density fitting and no counterpoise correction. The functionals are in x2c-TZVPPall with added diffuse functions, and the VV10 and rVV10 terms are evaluated on densities that were converged without them. Whatever the cluster leaves out, such as most of a molecule's binding by dispersion, stays the hybrid's. As a test of the cut, the change from r²SCAN+rVV10 to HSE06-D3(BJ) in the barrier differs by 0.00 eV between cluster and slab, or 0% of that value. In six steps of deposition, ωB97M-V's values on a cluster lay a mean 0.07 eV (6%) from its values on the whole slab in our DFT code, mostly binding more, and 0.19 eV (25%) for one adsorption.", "zero_point_terms": "They are harmonic, from the vibrations of 10 atoms at and around the reacting bonds, with all the others held. DFT's are from central differences of 0.03 Å, which soften the turning of an X–H, so that a free H₂'s or HF's reads up to about 200i cm⁻¹. "}, "known_errors": ["Where 17 saddles from the same search were set against experiments, mostly for small molecules on silicon and metals, r²SCAN+rVV10's energy from the gas was off by 0.38 eV on average (70% of their mean size), and too low in 16. Against seven measured activation energies of eliminations from silanes, halodisilanes and germanes in the gas, r²SCAN+rVV10 with zero-point terms was off by 0.18 eV on average (8%), and missed our mark on the changes between like reactions (0.28 eV off, or about 100% of their mean size). On those molecules ωB97M-V (7%) and CCSD(T) (5%) met our marks. The highest step of one atom's removal didn't predict the measured activation energies of eight whole etches of Si and SiO₂, and missed our mark. Three of those, all by halogens or their atoms, had a stage for which no path to a stable product was found, and the other five were off by 0.8 eV on average (about 80%). These checks, and any counts of repeated searches, are from calculations in our DFT code, another code. The quickest 26 of 28 steps that were searched afresh in both codes had the same sort of outcome, though in one a search found only a part of the path. Their r²SCAN+rVV10 barriers and other energies differed by a mean 0.018 eV (under 2%), and by at most 0.05 eV but for two reaction energies (0.13 and 0.28 eV), whose searches probably found different products. The other 2 weren't compared.", "In a random 44 steps with a whole barrier, a harder search from another seed moved that by a mean 0.04 eV (3%), and lowered no highest saddle by over 0.05 eV, but in two it found only a barrier 0.3 or 0.5 eV (5 or 48%) higher. Of eight with a partial or stray path, it lowered one by 1.05 eV (75% of those barriers' mean). Of 11 with no barrier, it gave a saddle in one. ", "Energies are electronic ones, extrapolated to no smearing, with no zero-point, thermal or entropy terms and no spin–orbit coupling. They hold for this slab and coverage, and the slab's size wasn't varied for this case."], "doubts": ["Some of these results are doubtful; see the notes after them."], "reacting_bonds": {"mechanism_searched": "The reacting Si atom gains Cl, and the Si atom from which it parts gains H.", "site_and_mechanism": "directly", "bonds_to_form": ["Si49–Cl81", "Si52–H82"], "bonds_to_break": ["Cl81–H82", "Si49–Si52"]}, "outcome": "One saddle was found on the path.", "values": [{"quantity": "barrier", "definition": "The energy of the saddle less that of the path's start.", "eV": {"r²SCAN+rVV10": 1.58, "HSE06-D3(BJ)": 1.75, "rev-vdW-DF2": 1.45, "RPBE": 2.16, "ωB97M-V on a cluster": 1.86}, "agreement": "The slab's 3 methods with dispersion span 0.30 eV, or 19% of r²SCAN+rVV10's value.", "zero_point_term_to_add_eV": {"r²SCAN+rVV10": -0.04}}, {"quantity": "saddle's energy from the gas", "definition": "The energy of the saddle less that of the reactants apart. It's negative where the saddle lies below the gas's level.", "eV": {"r²SCAN+rVV10": 1.43, "HSE06-D3(BJ)": 1.59, "rev-vdW-DF2": 1.31, "RPBE": 2.2, "ωB97M-V on a cluster": 1.72}, "agreement": "The slab's 3 methods with dispersion agree on the sign, and span 0.28 eV, or 20% of r²SCAN+rVV10's value. RPBE, without dispersion, has the same sign as r²SCAN+rVV10.", "zero_point_term_to_add_eV": {"r²SCAN+rVV10": -0.03}}, {"quantity": "reverse barrier", "definition": "The energy of the saddle less that of the path's end.", "eV": {"r²SCAN+rVV10": 1.76, "HSE06-D3(BJ)": 1.91, "rev-vdW-DF2": 1.6, "RPBE": 1.61, "ωB97M-V on a cluster": 2.15}, "agreement": "The slab's 3 methods with dispersion span 0.31 eV, or 18% of r²SCAN+rVV10's value.", "zero_point_term_to_add_eV": {"r²SCAN+rVV10": -0.1}}, {"quantity": "largest rise", "definition": "Each method's own largest rise from one state to a later one, between the reactants and the products, among the states that it calculated. In r²SCAN+rVV10 it's from the path's start to the saddle.", "eV": {"r²SCAN+rVV10": 1.58, "HSE06-D3(BJ)": 1.75, "rev-vdW-DF2": 1.45, "RPBE": 2.2, "ωB97M-V on a cluster": 1.86}, "agreement": "The slab's 3 methods with dispersion span 0.30 eV, or 19% of r²SCAN+rVV10's value.", "zero_point_term_to_add_eV": {"r²SCAN+rVV10": -0.04}}, {"quantity": "adsorption energy", "definition": "The energy of the path's start less that of the reactants apart. It's negative where the gas binds, before it reacts. Only places near the reacting sites were searched.", "eV": {"r²SCAN+rVV10": -0.16, "HSE06-D3(BJ)": -0.16, "rev-vdW-DF2": -0.15, "RPBE": 0.04, "ωB97M-V on a cluster": -0.14}, "agreement": "The slab's 3 methods with dispersion agree on the sign, and span 0.01 eV, or 6% of r²SCAN+rVV10's value. RPBE, without dispersion, has the opposite sign to r²SCAN+rVV10.", "zero_point_term_to_add_eV": {"r²SCAN+rVV10": 0.01}}, {"quantity": "reaction energy", "definition": "The energy of the path's end less that of the reactants apart. It's negative where the step releases energy. The product is the minimum in which this path ends, and may not be the lowest.", "eV": {"r²SCAN+rVV10": -0.34, "HSE06-D3(BJ)": -0.32, "rev-vdW-DF2": -0.29, "RPBE": 0.59, "ωB97M-V on a cluster": -0.43}, "agreement": "The slab's 3 methods with dispersion agree on the sign, and span 0.05 eV, or 15% of r²SCAN+rVV10's value. RPBE, without dispersion, has the opposite sign to r²SCAN+rVV10.", "zero_point_term_to_add_eV": {"r²SCAN+rVV10": 0.07}}, {"quantity": "reaction energy to the lowest product found", "definition": "The same equation's energy, to the lowest product found, which was built from another form of it by exchanging the places of unlike groups on one or two atoms, and relaxed by DFT. No path to that product was calculated. This case's series take this value. Its route or site: directly. In it Si49 is bonded to Cl81, Cl73, Si48 and Si41; Si52 is bonded to H82, Cl76, Si44 and Si43; Cl81 is bonded to Si49; H82 is bonded to Si52.", "eV": {"r²SCAN+rVV10": -0.6, "HSE06-D3(BJ)": -0.56, "rev-vdW-DF2": -0.52, "RPBE": 0.42}, "agreement": "The slab's 3 methods with dispersion agree on the sign, and span 0.08 eV, or 13% of r²SCAN+rVV10's value. RPBE, without dispersion, has the opposite sign to r²SCAN+rVV10."}], "rate_constants": {"about": "log₁₀ of rates in s⁻¹ over one saddle at one site, by harmonic transition-state theory. Each takes its method's energies, and r²SCAN+rVV10's quantum vibrations of the atoms that the zero-point terms cover, with those under 50 cm⁻¹ raised to that. The spread is that of the methods with dispersion. It isn't the whole error, since tunnelling, other paths, anharmonic motion and the other atoms' entropy are left out. None is given where a barrier is too low for the theory, or from a molecule that the method binds by under 3kT. They haven't been checked against measurements, and aren't rates of growth or etching.", "tables": [{"of": "From the gas over the saddle. It's for a free site and an ideal gas at 1 Torr, and holds while adsorbed molecules mostly desorb again. None is given where they would mostly fill the site.", "rates": [{"celsius": 25, "log10_per_second": {"r²SCAN+rVV10": -21.1, "HSE06-D3(BJ)": -23.8, "rev-vdW-DF2": -19.0, "RPBE": -34.1, "ωB97M-V on a cluster": -26.0}, "spread_in_decades": 7.0}, {"celsius": 250, "log10_per_second": {"r²SCAN+rVV10": -10.9, "HSE06-D3(BJ)": -12.4, "rev-vdW-DF2": -9.7, "RPBE": -18.3, "ωB97M-V on a cluster": -13.7}, "spread_in_decades": 4.0}, {"celsius": 600, "log10_per_second": {"r²SCAN+rVV10": -5.3, "HSE06-D3(BJ)": -6.3, "rev-vdW-DF2": -4.6, "RPBE": -9.8, "ωB97M-V on a cluster": -7.0}, "spread_in_decades": 2.4}]}, {"of": "From the path's start over the saddle. The molecule can desorb instead, so this doesn't rank gases by how readily they react.", "rates": [{"celsius": 25, "log10_per_second": {"r²SCAN+rVV10": -15.1, "HSE06-D3(BJ)": -18.0, "rev-vdW-DF2": -12.9, "RPBE": null, "ωB97M-V on a cluster": -19.9}, "spread_in_decades": 7.0}, {"celsius": 250, "log10_per_second": {"r²SCAN+rVV10": -4.2, "HSE06-D3(BJ)": -5.8, "rev-vdW-DF2": -2.9, "RPBE": null, "ωB97M-V on a cluster": null}}]}, {"of": "Backwards from the path's end over the saddle.", "rates": [{"celsius": 25, "log10_per_second": {"r²SCAN+rVV10": -15.5, "HSE06-D3(BJ)": -18.0, "rev-vdW-DF2": -12.7, "RPBE": -12.9, "ωB97M-V on a cluster": -22.0}, "spread_in_decades": 9.3}, {"celsius": 250, "log10_per_second": {"r²SCAN+rVV10": -3.2, "HSE06-D3(BJ)": -4.6, "rev-vdW-DF2": -1.6, "RPBE": -1.7, "ωB97M-V on a cluster": -6.9}, "spread_in_decades": 5.3}, {"celsius": 600, "log10_per_second": {"r²SCAN+rVV10": 3.4, "HSE06-D3(BJ)": 2.6, "rev-vdW-DF2": 4.4, "RPBE": 4.3, "ωB97M-V on a cluster": 1.2}, "spread_in_decades": 3.2}]}]}, "states": {"about": "All of these are r²SCAN+rVV10's, unless a key names another method. An atom's number is its place in the cell, and a bonded neighbour is any atom within about 1.3 times the sum of the covalent radii, which at a saddle can be a mere contact. Energies count from the surface before the step, with any arriving gas far away. An imaginary wavenumber is from DFT's curvature along a direction that the optimiser's model gave, so its size is roughly a lower limit. Stiff vibrations are the harmonic ones above 1300 cm⁻¹, of the atoms around the reacting bonds alone. A slab's gap and edges are those of the whole thin slab at its k-points, surface states and underside included, so they aren't the material's own. Those points omit Γ, so they can overstate even the slab's gap, and serve only to compare states. Where a molecule has no bound empty level, its LUMO is a state of its box. The dipole is the whole cell's, and is positive where its positive end is on top. Bader's charges are left out where their basins were doubtful, and on a slab with covalent bonds between like atoms, where their signs can mislead. Hirshfeld's are on another scale, and are usually several times smaller. ", "in_order": [{"state": "the surface before the step", "is": "a minimum", "lengths_Å": {"Si49–Si52": 2.43}, "bonded_neighbours_Å": {"Si49": "Cl73 2.06, Si48 2.38, Si41 2.38, Si52 2.43", "Si52": "Cl76 2.06, Si43 2.38, Si44 2.38, Si49 2.43"}, "hirshfeld_charges_e": {"Si49": 0.1, "Si52": 0.1}, "gap_eV": {"r²SCAN+rVV10": 1.46, "HSE06-D3(BJ)": 1.91}, "band_edges_from_the_vacuum_eV": {"r²SCAN+rVV10": {"highest_filled": -6.37, "lowest_empty": -4.91}, "HSE06-D3(BJ)": {"highest_filled": -6.67, "lowest_empty": -4.76}}, "dipole_e_Å": -0.66}, {"state": "the arriving gas", "is": "a molecule of HCl", "lengths_Å": {"Cl81–H82": 1.28}, "stiff_vibrations_per_cm": [2979], "bonded_neighbours_Å": {"Cl81": "H82 1.28", "H82": "Cl81 1.28"}, "hirshfeld_charges_e": {"Cl81": -0.11, "H82": 0.11}, "homo_lumo_gap_eV": {"r²SCAN+rVV10": 7.79, "HSE06-D3(BJ)": 8.3}}, {"state": "the path's start", "is": "a minimum", "energy_eV": -0.16, "lengths_Å": {"Si49–Cl81": 5.24, "Si52–H82": 4.04, "Cl81–H82": 1.28, "Si49–Si52": 2.43}, "stiff_vibrations_per_cm": [2915], "bonded_neighbours_Å": {"Si49": "Cl73 2.07, Si48 2.38, Si41 2.38, Si52 2.43", "Si52": "Cl76 2.07, Si43 2.38, Si44 2.38, Si49 2.43", "Cl81": "H82 1.28", "H82": "Cl81 1.28"}, "hirshfeld_charges_e": {"Si49": 0.1, "Si52": 0.1, "Cl81": -0.12, "H82": 0.07}, "gap_eV": {"r²SCAN+rVV10": 1.46, "HSE06-D3(BJ)": 1.91}, "dipole_e_Å": -0.86}, {"state": "the saddle", "is": "a saddle", "energy_eV": 1.43, "lengths_Å": {"Si49–Cl81": 3.11, "Si52–H82": 1.77, "Cl81–H82": 1.79, "Si49–Si52": 2.97}, "angles_deg": {"H82–Cl81–Si49": 29, "Si52–Si49–Cl81": 62, "Cl81–H82–Si52": 122, "Si49–Si52–H82": 33}, "imaginary_wavenumber_per_cm": 746, "stiff_vibrations_per_cm": [1313], "bonded_neighbours_Å": {"Si49": "H82 1.77, Cl73 2.04, Si48 2.36, Si41 2.37", "Si52": "H82 1.77, Cl76 2.04, Si43 2.36, Si44 2.38", "Cl81": "none", "H82": "Si49 1.77, Si52 1.77"}, "hirshfeld_charges_e": {"Si49": 0.17, "Si52": 0.17, "Cl81": -0.19, "H82": -0.04}, "gap_eV": {"r²SCAN+rVV10": 1.52, "HSE06-D3(BJ)": 1.97}, "dipole_e_Å": -0.79}, {"state": "the path's end", "is": "a minimum", "energy_eV": -0.34, "lengths_Å": {"Si49–Cl81": 2.06, "Si52–H82": 1.5, "Cl81–H82": 2.51, "Si49–Si52": 3.57}, "stiff_vibrations_per_cm": [2057], "bonded_neighbours_Å": {"Si49": "Cl81 2.06, Cl73 2.07, Si48 2.39, Si41 2.39", "Si52": "H82 1.50, Cl76 2.04, Si44 2.34, Si43 2.34", "Cl81": "Si49 2.06", "H82": "Si52 1.50"}, "hirshfeld_charges_e": {"Si49": 0.18, "Si52": 0.15, "Cl81": -0.08, "H82": -0.1}, "gap_eV": {"r²SCAN+rVV10": 1.49, "HSE06-D3(BJ)": 1.94}, "dipole_e_Å": -0.65}]}, "structures": {"about": "Positions in Å of the reacting groups and the atoms that hold them, with the vacuum along +z. The minima and saddles are r²SCAN+rVV10's. The slab is periodic in its plane, so two bonded atoms may be printed a cell apart.", "the path's start": "Si41 4.24 6.86 13.64; Si43 4.08 1.46 13.64; Si44 6.86 4.24 13.64; Si48 1.46 4.08 13.64; Si49 3.30 5.02 14.82; Si52 5.02 3.30 14.82; Cl73 2.83 5.50 16.77; Cl76 5.49 2.83 16.77; Cl81 5.52 5.53 19.54; H82 5.04 5.06 18.45", "the saddle": "Si41 4.26 6.89 13.70; Si43 4.03 1.43 13.59; Si44 6.89 4.26 13.70; Si48 1.43 4.03 13.59; Si49 3.07 5.17 14.83; Si52 5.17 3.07 14.83; Cl73 2.13 5.75 16.55; Cl76 5.74 2.13 16.55; Cl81 5.47 5.47 16.79; H82 4.52 4.52 15.61", "the path's end": "Si41 4.23 6.86 13.68; Si43 4.09 1.36 13.59; Si44 6.96 4.22 13.59; Si48 1.46 4.08 13.68; Si49 2.81 5.51 15.05; Si52 5.32 2.99 14.73; Cl73 1.41 6.90 15.67; Cl76 5.80 2.51 16.65; Cl81 3.41 4.91 16.93; H82 4.27 4.05 14.72"}, "notes_on_the_results": {"doubts": ["Another proposed path, which might be lower, came to nothing in DFT. It reacted in another way first."]}, "run_times": ["search for the step's paths with the learned potential PET-MAD and D3(BJ) (82 atoms): 1,240 s on 16 vCPUs (AMD EPYC).", "starts for a second search with the learned potential PET-MAD and D3(BJ) (82 atoms): 268 s on 8 vCPUs (AMD EPYC).", "searches for saddles and their ends with a learned potential, and not DFT (82 atoms): 24 s on one shared H100.", "single points on a second search's paths with the learned potential PET-MAD and D3(BJ) (82 atoms): 78 s on 4 vCPUs (AMD EPYC).", "search for the lowest product with the learned potential PET-MAD and D3(BJ) (82 atoms): 106 s on 16 vCPUs (Intel Xeon).", "first guesses at the step's saddles with the learned potential PET-MAD and D3(BJ) (82 atoms): 207 s on 16 vCPUs (Intel Xeon).", "relaxations with a learned potential, and not DFT (82 atoms): 36 s on one shared H100.", "checks of the proposed structures with the learned potential PET-MAD and D3(BJ) (82 atoms): 18 s on 8 vCPUs (Intel Xeon).", "single points of a molecule or a capped cluster in HSE06-D3(BJ), ωB97M-V, r²SCAN+rVV10, in a triple-zeta basis, in PySCF, 4 runs (23 to 25 atoms): 191 to 304 s each on 16 vCPUs (AMD EPYC, Intel Xeon).", "single points of a molecule or a capped cluster in HSE06-D3(BJ), ωB97M-V, r²SCAN+rVV10, in a triple-zeta basis, in PySCF (2 atoms): 6 s on 8 vCPUs (AMD EPYC)."]}